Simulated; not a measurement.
{"formula": "Zr2CAs", "space_group": "P6_3/mmc", "property": "electric field gradients and quadrupole couplings", "method": {"name": "r²SCAN", "program": "dft", "known_error": "In our tests on 74 crystals, 83 quadrupole couplings of various elements lay typically 10% from the measured ones, and within 25% four times in five, though small ones can be far off."}, "notes": ["The gradients are for atoms at rest. Vzz is the tensor's principal value of largest size. A coupling is the size of eQVzz/h, for the isotope's tabulated quadrupole moment Q (Stone, IAEA, INDC(NDS)-0833, 2021)."], "caution": "Some of these results are doubtful; see the notes after them.", "structure": {"cell": {"a": 3.492, "c": 12.504}, "sites": [["Zr", "4f", "1/3", "2/3", 0.6008], ["C", "2a", 0, 0, 0], ["As", "2c", "1/3", "2/3", 0.25]], "relaxed_in": "r²SCAN", "starting_structure": "a calculated one, made by putting other elements into a structure from the Materials Project or the Crystallography Open Database and relaxing it with the learned potential PET-OMat"}, "values": {"sites": {"Zr": {"Vzz_1e21_V_per_m2": -1.11, "asymmetry": 0.0, "isotope": "91Zr", "quadrupole_coupling_size_MHz": 4.72, "highest_NQR_line_MHz": 1.42}, "C": {"Vzz_1e21_V_per_m2": 0.15, "asymmetry": 0.0}, "As": {"Vzz_1e21_V_per_m2": -2.97, "asymmetry": 0.0, "Vzz_axis": "along c", "isotope": "75As", "quadrupole_coupling_size_MHz": 22.3, "highest_NQR_line_MHz": 11.2}}}, "ground_state": {"method": "r²SCAN", "program": "dft", "energy_above_hull_meV_per_atom": 29, "magnetic_order": "none"}, "notes_on_the_results": {"notes": ["By Löwdin's projections, As's p orbital along the axis of Vzz holds 1.34 electrons, and the two across it 1.27 each on average. These counts move charge from anions to cations, so they compare only between sites with like neighbours, and to about 0.03 electron. In our tests an imbalance of under 0.2 electron followed the gradient poorly.", "At Zr and C, a coarser mesh of k-points may change the gradient by up to a quarter, or by 0.04 × 10²¹ V/m² where it is small."]}, "run_times": {"this_property": ["r²SCAN single point with electric field gradients (8 atoms, 3,703 k-points): 11 s on 16 vCPUs (AMD EPYC).", "r²SCAN single point with electric field gradients (8 atoms, 1,620 k-points): 18 s on 4 vCPUs (AMD EPYC).", "r²SCAN single point (8 atoms, 784 k-points): 14 s on 4 vCPUs (AMD EPYC).", "Together these used 5.1 vCPU-minutes."]}}